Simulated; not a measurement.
{"formula": "Sr2AuAs", "space_group": "R-3m", "property": "effective masses", "method": {"name": "r²SCAN+rVV10 without spin–orbit coupling or phonons, as the bare bands' conductivity masses, averaged over each edge's carriers at 300 K", "program": "The DFT code and BoltzTraP2 26.3.1", "known_error": "In our tests against HSE06 with spin–orbit coupling, r²SCAN's mean masses were 8% off for the electrons of 12 semiconductors and 13% off for the holes of nine, which were mostly too light."}, "notes": ["A carrier's mass is the harmonic mean over directions.", "The distance to the next band is the least at one k-point, among the states within 0.1 eV of the edge.", "Spin–orbit coupling on its heavy atoms can change the masses markedly.", "Coordinates of k are in the reciprocal axes of the conventional cell.", "The remaining notes are on the crystal's structure and ground state.", "With spin–orbit coupling a gap in r²SCAN+rVV10 is usually too narrow, so it needn't be nearer the real one than the gap without."], "caution": "The crystal's structure or ground state is in some doubt; see the notes after the results.", "structure": {"cell": {"a": 4.623, "c": 20.52}, "sites": [["Sr", "6c", 0, 0, 0.2417], ["Au", "3a", 0, 0, 0], ["As", "3b", 0, 0, 0.5]], "relaxed_in": "r²SCAN+rVV10", "starting_structure": "a calculated one from the Alexandria database"}, "values": {"electron_mass_mₑ": 0.26, "electron_masses_by_direction_mₑ": {"in the ab plane": 0.31, "along c": 0.19}, "electron_density_of_states_mass_mₑ": 0.57, "effective_density_of_conduction_states_at_300_K_per_cm3": 1.1e+19, "conduction_bottom_at": "zone-boundary point k = (0.5, 0, 0.5)", "distance_to_the_next_conduction_band_eV": 1.29, "hole_mass_mₑ": 0.9, "hole_masses_by_direction_mₑ": {"in the ab plane": 1.9, "along c": 0.44}, "hole_density_of_states_mass_mₑ": 1.0, "effective_density_of_valence_states_at_300_K_per_cm3": 2.6e+19, "valence_top_at": "zone-boundary point k = (0, 0, 1.5)", "distance_to_the_next_valence_band_eV": 0.02}, "ground_state": {"method": "r²SCAN+rVV10", "program": "dft", "energy_above_hull_meV_per_atom": 107, "magnetic_order": "none"}, "notes_on_the_results": {"notes": ["The remaining notes are on the crystal's structure and ground state.", "Another structure of this formula, one from the Materials Project in space group Fm-3m, lies 70 meV per atom below the crystal.", "In r²SCAN+rVV10, a gap as narrow as this crystal's is often half the real one, or less."]}, "run_times": {"this_property": ["r²SCAN+rVV10 single point with band energies, 4 runs (4 atoms, 196 k-points): from 9 s (bands at 174 k-points) to 13 s (bands at 54 k-points) on 4 vCPUs (Intel Xeon), summing to 45 s.", "r²SCAN+rVV10 single point with band energies, 2 runs (4 atoms, 196 k-points, bands at 320 k-points): 7 s each on 16 vCPUs (Intel Xeon).", "BoltzTraP2, band interpolation and Boltzmann transport (4 atoms, 4 bands, 551 irreducible k-points): 45 s on 4 vCPUs (AMD EPYC).", "Together these used 9.7 vCPU-minutes."]}}